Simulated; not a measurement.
{"formula": "LaFe3(BO3)4", "space_group": "R32", "property": "refractive index and optical absorption", "method": {"name": "r²SCAN+U by independent particles, moved to HSE06's gap, without excitons, local fields, phonons or spin–orbit coupling", "program": "dft", "known_error": "We have no test on magnets, and in our tests on 54 other crystals with direct gaps over 1.2 eV, it missed the refractive index measured below the gap by 3% on average."}, "notes": ["In a magnet one shift for all transitions is crude, and those within an ion's own shell, which colour many such crystals, are missing. r²SCAN+U misplaces the f levels of La, so the transitions from or to them are unreliable.", "The onsets share the error of HSE06's gap. In our tests on 44 magnetic insulators of 3d metals, HSE06 missed the measured gap, mostly an edge of absorption, by 0.7 eV on average, and was usually too wide.", "The remaining notes are on the crystal's structure and ground state.", "In our tests on oxides, the gap in r²SCAN with a U missed measured ones by 0.5 eV on average, and was about as often too wide as too narrow.", "r²SCAN+U can choose the wrong magnetic order, or give one to a crystal that really has none."], "values": {"refractive_index_at_long_wavelengths": 1.93, "electronic_permittivity": 3.74, "refractive_index_at_589_nm": 1.99, "refractive_index_at_589_nm_by_polarisation": {"across c": 2.02, "along c": 1.93}, "birefringence_at_long_wavelengths": 0.083, "birefringence_at_589_nm": 0.093, "abbe_number": 22, "onset_of_direct_absorption_at_1_per_μm_eV": 3.81, "onset_above_band_gap_eV": 0.12, "onset_of_direct_absorption_at_10_per_μm_eV": 4.17, "direct_absorption_at_589_nm_per_μm": 0, "efficiency_of_an_ideal_solar_cell_0.5_μm_thick_by_direct_absorption_percent": 0.3}, "structure": {"cell": {"a": 9.643, "c": 7.685}, "sites": [["La", "3a", 0, 0, 0], ["Fe", "9d", 0.5506, 0, 0], ["B", "3b", 0, 0, 0.5], ["B", "9e", 0.4458, 0, 0.5], ["O", "9e", 0.5892, 0, 0.5], ["O", "9e", 0.8565, 0, 0.5], ["O", "18f", 0.0259, 0.2163, 0.1878]], "relaxed_in": "r²SCAN+U (U = 2.5 eV on Fe)", "starting_structure": "a measured one from the Crystallography Open Database"}, "ground_state": {"method": "r²SCAN+U", "program": "dft", "energy_above_hull_meV_per_atom": 15, "magnetic_order": "antiferromagnetic"}, "notes_on_the_results": {"notes": ["Every transition is moved up by 1.08 eV, which makes the least direct gap 3.71 eV, as in HSE06. That is also its band gap, to within 0.02 eV.", "The transition across r²SCAN+U's least direct gap is forbidden or nearly so: its Kane energy 2|p|²/m is under 0.01 eV. The first transition at that point whose mean Kane energy is 1 eV or more lies 2.50 eV higher.", "The polarisations' onsets lie close together: their spread, from where one reaches 1 per μm to where all do, is 0.07 eV.", "Up to 11 eV, the mean ε₂, smoothed, has peaks of 3.2 at 5.2 eV and 2.8 at 6.0 eV."]}, "run_times": {"this_property": ["HSE06 single point with band energies (40 atoms, 3×3×3 k-mesh, bands at 2 k-points, spin-polarised): 3.5 min on 16 vCPUs (AMD EPYC).", "r²SCAN+U single point with independent-particle optics, 2 runs (40 atoms, 108 k-points, spin-polarised): 30 s (1 k-point for the optics, 111 empty bands) and 40 min (153 empty bands) on 16 vCPUs.", "Together these used 12 vCPU-hours."]}}